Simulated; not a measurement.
{"formula": "Ca4MnF10", "space_group": "R-3m", "property": "surface energy and band edges", "of": {"face": "(1 0 -1 1)", "termination": "F, with F at 0.65 Å, Ca at 1.15 Å, F at 1.32 Å, Ca at 1.80 Å, F at 1.97 Å, F at 2.31 Å and Mn at 2.47 Å beneath it as cut"}, "method": {"name": "r²SCAN+U (U = 1.7 eV on Mn) on a slab, with HSE06 for the band edges that are marked so", "program": "dft", "known_error": "Magnets with a gap are untested, and on ten faces of other crystals ionisation energies were on average 0.8 eV too low in r²SCAN and 0.4 eV off in HSE06, and up to 1.7 and 1.1 too low. No slab in those tests had a U."}, "notes": ["The slab was started in the crystal's magnetic order, and no other was tried at the face.", "The band edges are the crystal's own, and leave out the face's states in the gap.", "The moments are sizes, for each element's outermost atoms, however deep those lie. Each is within a sphere whose radius is about 0.4 of its atom's shortest bond, so a change in that bond at the face changes the value by that alone.", "The cut isn't flat, but goes round some atoms.", "The cut breaks 20.2 Ca–F (2.34 to 2.37 Å) and 3.4 Mn–F (2.31 Å) bonds per nm², for the two new faces together.", "With a U, the d or f electrons at a face may have several states, and no other was sought.", "The slab is bare and stoichiometric. A learned potential (PET-OMat) chose its cut and starting positions, from which r²SCAN+U relaxed it, with its middle held. A reconstruction may have been missed.", "The remaining notes are on the crystal's structure and ground state.", "In our tests on five chlorides and bromides, the gap in r²SCAN with a U was up to 1.5 eV too narrow. We have tested no fluoride, whose gap may be several eV too narrow.", "r²SCAN+U can choose the wrong magnetic order, or give one to a crystal that really has none."], "structure": {"cell": {"a": 3.817, "c": 46.475}, "sites": [["Ca", "6c", 0, 0, 0.2007], ["Ca", "6c", 0, 0, 0.3978], ["Mn", "3a", 0, 0, 0], ["F", "6c", 0, 0, 0.0472], ["F", "6c", 0, 0, 0.1498], ["F", "6c", 0, 0, 0.2517], ["F", "6c", 0, 0, 0.3479], ["F", "6c", 0, 0, 0.4488]], "relaxed_in": "r²SCAN+U (U = 1.7 eV on Mn)", "starting_structure": "a calculated one from the Alexandria database", "slab": {"atoms": 90, "thickness_A": 19.8, "surface_cell": {"a": 3.82, "b": 15.65, "gamma": 97.0}}}, "values": {"surface_energy_J_per_m2": 0.74, "ionisation_energy_eV": 7.49, "electron_affinity_eV": 2.21, "ionisation_energy_hse06_eV": 8.27, "electron_affinity_hse06_eV": 1.82, "gap_at_face_eV": 4.78, "filled_surface_states_above_valence_top_eV": 0.51, "tensile_surface_stress_averaged_over_directions_N_per_m": 1.1, "outer_atoms_move_out_from_slab_middle_A": {"F": -0.09}, "moment_within_spheres_of_topmost_atoms_μB": {"Mn": 4.25}, "their_moment_within_spheres_in_the_crystal_μB": {"Mn": 4.36}}, "ground_state": {"method": "r²SCAN+U", "program": "dft", "energy_above_hull_meV_per_atom": 11, "magnetic_order": "antiferromagnetic"}, "run_times": {"this_property": ["The learned potential PET-OMat, first guess at the structure, which DFT may not use (30 atoms): 9 s on 4 vCPUs (Intel Xeon).", "The learned potential PET-OMat, screening and relaxations of candidate slabs, 4 runs: from 63 s (at most 96 atoms, 1 face) to 9.1 min (at most 200 atoms, 7 faces) on 16 vCPUs, summing to 15 min.", "r²SCAN+U relaxation in a fixed cell, 6 runs (spin-polarised, cell with vacuum): from 15 s (30 atoms, 15 k-points, 3 steps) to 6.0 min (90 atoms, 10 k-points, 6 steps) on 16 vCPUs, summing to 14 min.", "r²SCAN+U single point, 11 runs (spin-polarised): from 29 s (30 atoms, 24 k-points, cell with vacuum) to 6.0 min (90 atoms, 12 k-points, cell with vacuum) on 16 vCPUs (Intel Xeon), summing to 20 min.", "r²SCAN+U single point (30 atoms, 8 k-points, spin-polarised, cell with vacuum): 42 s on 4 vCPUs (Intel Xeon).", "r²SCAN+U single point with band energies, 4 runs (spin-polarised): from 20 s (30 atoms, 36 k-points, bands at 1 k-point) to 14 min (90 atoms, 12 k-points, bands at 24 k-points, cell with vacuum) on 16 vCPUs, summing to 22 min.", "r²SCAN+U single point with band energies (30 atoms, 15 k-points, bands at 1 k-point, spin-polarised): 31 s on 4 vCPUs (Intel Xeon).", "HSE06 single point with band energies (30 atoms, 15 k-points, bands at 2 k-points, spin-polarised): 32 s on 16 vCPUs (AMD EPYC).", "HSE06 single point, 3 runs (spin-polarised, cell with vacuum): from 98 s (30 atoms, 8 k-points) to 5.0 min (60 atoms, 4 k-points) on 16 vCPUs (Intel Xeon), summing to 11 min.", "Together these used 22 vCPU-hours.", "These runs were for 3 cuts of its faces together."]}}